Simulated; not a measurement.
{"formula": "MoFe14Si", "space_group": "Cmmm", "property": "electric field gradients and quadrupole couplings", "method": {"name": "r²SCAN", "program": "dft", "known_error": "In our tests on 74 crystals, none a known magnet or with a U, 83 quadrupole couplings lay typically 10% from the measured ones, but small ones can be far off, and in four salts with nearly degenerate d orbitals Fe's Mössbauer splittings were mostly 1.6 to 3 times too large."}, "notes": ["The gradients are for atoms at rest. Vzz is the tensor's principal value of largest size. A coupling is the size of eQVzz/h, for the isotope's tabulated quadrupole moment Q (Stone, IAEA, INDC(NDS)-0833, 2021). A site's number counts its element's sites in the structure's order.", "The gradients are those of the magnetic state, whose order, uneven filling of the orbitals or slight distortion can give a site a gradient or an asymmetry that the structure's symmetry forbids. Where it makes a site's atoms differ, the largest is given. An NQR line leaves out the hyperfine field of that order, which would split it.", "The remaining notes are on the crystal's structure and ground state.", "r²SCAN puts the magnetic metals Cr, Fe and Co too low in energy beside many of their compounds, so one that has been made can seem unstable, most of all where that element is among its competing phases.", "r²SCAN can give a metal moments that are too large, or that the real one lacks, and can choose the wrong order."], "caution": "Some of these results are doubtful; see the notes after them.", "values": {"sites": {"Mo": {"Vzz_1e21_V_per_m2": 5.52, "asymmetry": 0.45, "Vzz_axis": "along a", "isotope": "95Mo", "quadrupole_coupling_size_MHz": 2.94, "highest_NQR_line_MHz": 0.849}, "Fe1": {"Vzz_1e21_V_per_m2": -0.34, "asymmetry": 0.42}, "Fe2": {"Vzz_1e21_V_per_m2": -0.38, "asymmetry": 0.85}, "Fe3": {"Vzz_1e21_V_per_m2": 4.57, "asymmetry": 0.87}, "Fe4": {"Vzz_1e21_V_per_m2": -0.54, "asymmetry": 0.45}, "Fe5": {"Vzz_1e21_V_per_m2": 2.65, "asymmetry": 0.2}, "Fe6": {"Vzz_1e21_V_per_m2": 2.19, "asymmetry": 0.57}, "Si": {"Vzz_1e21_V_per_m2": -1.08, "asymmetry": 0.67}}}, "structure": {"cell": {"a": 5.762, "b": 8.115, "c": 8.115}, "sites": [["Mo", "2a", 0, 0, 0], ["Fe", "2c", 0.5, 0, 0.5], ["Fe", "2d", 0, 0, 0.5], ["Fe", "4e", 0.25, 0.25, 0], ["Fe", "4f", 0.25, 0.25, 0.5], ["Fe", "8n", 0, 0.2529, 0.2488], ["Fe", "8o", 0.2511, 0, 0.2551], ["Si", "2b", 0.5, 0, 0]], "relaxed_in": "r²SCAN", "starting_structure": "a calculated one from the Alexandria database"}, "ground_state": {"method": "r²SCAN", "program": "dft", "energy_above_hull_meV_per_atom": 59, "magnetic_order": "ferrimagnetic"}, "notes_on_the_results": {"notes": ["By Löwdin's projections, Mo's d orbitals hold 5.47 electrons, and dxy + dx²−y² − (dxz + dyz)/2 − dz² is +0.06, with z along the axis of Vzz. These counts move charge from anions to cations, so they compare only between sites with like neighbours, and to about 0.03 electron. A positive imbalance makes Vzz more positive, but uneven p orbitals, which aren't counted, often outweigh it.", "At Fe1, Fe2, Fe3, Fe4, Fe5, Fe6 and Si, a coarser mesh of k-points may change the gradient by up to a quarter, or by 0.04 × 10²¹ V/m² where it is small.", "Where the asymmetry is near 1, Vzz's sign and axis say little."]}, "run_times": {"this_property": ["r²SCAN single point with electric field gradients, 2 runs (16 atoms, spin-polarised): 34 s (500 k-points) and 2.6 min (968 k-points) on 16 vCPUs.", "r²SCAN single point (16 atoms, 1,024 k-points, spin-polarised): 3.2 min on 16 vCPUs (Intel Xeon).", "Together these used 1.7 vCPU-hours."]}}